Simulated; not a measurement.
{"formula": "Sc4GaS2", "space_group": "Cmcm", "property": "optical response and colour of a metal", "method": {"name": "r²SCAN", "program": "dft", "known_error": "In our tests on 21 metals, its reflectance near 633 nm missed the measured one by 4 percentage points in the median, but by 19 to 28 in copper, TiN and AuAl₂, and in an earlier test by 38 in VN."}, "notes": ["The spectrum is that of independent particles, without local fields or spin–orbit coupling. The free electrons' damping isn't calculated, but taken as 0.1 eV. The transitions between bands are smeared by 0.1 eV, and their lifetimes, which would smooth peaks and dips, are left out.", "A reflectance is a flat surface's at normal incidence, and the colour is that of its mirror reflection in daylight. They and ε are means over polarisations. The film is free-standing and has that mean ε, and the sunlight is AM1.5G. The sphere is far smaller than the wavelength, and a value for a range is a mean over photon energy. The dip is the lowest clear local minimum from 390 to 750 nm, and its place is only rough.", "The lowest plasmon is taken as the first energy at which ε₁ rises through zero with an ε₂ under 2, or under 5 if that zero is sharp. The strongest peak of energy loss can lie far higher. Over 8 eV ε₁ often grazes zero, so the plasmon can be many eV wide, and another zero could have counted. Its energy hasn't been tested against measurement."], "values": {"unscreened_plasma_energy_of_free_electrons_eV": 2.45, "least_unscreened_plasma_energy_over_polarisations_eV": 1.68, "polarisation_of_plasmon_and_onset": "along a", "lowest_plasmon_eV": 16.89, "interband_onset_eV": null, "reflectance_percent": {"450 nm": 40, "550 nm": 47, "633 nm": 50, "650 nm": 49}, "permittivity_at_633_nm": {"ε1": 1.4, "ε2": 17}, "dip_in_reflectance": {"wavelength_nm": 740, "reflectance_percent": 45}, "interband_ε2": {"0.5 eV": 53, "0.75 eV": 34, "1 eV": 23, "1.25 eV": 14, "1.5 eV": 14, "2 eV": 16, "3 eV": 8.9, "5 eV": 7.4}, "colour_CIELAB": {"L*": 74, "a*": 1, "b*": 7, "C*": 7}, "sunlight_absorbed_by_an_opaque_piece_percent": 50, "daylight_through_a_10_nm_film_percent": 34, "width_of_hyperbolic_range_eV": 0.0, "absorption_of_a_small_sphere_in_water_um2_per_um3": {"400 to 700 nm": 21, "700 to 1350 nm": 7.7}, "mean_interband_ε2_from_800_to_2500_nm": 25}, "structure": {"cell": {"a": 3.635, "b": 12.151, "c": 12.416}, "sites": [["Sc", "4a", 0, 0, 0], ["Sc", "4c", 0, 0.4347, 0.25], ["Sc", "8f", 0, 0.2701, 0.6216], ["Ga", "4c", 0, 0.1063, 0.25], ["S", "8f", 0, 0.3642, 0.0589]], "relaxed_in": "r²SCAN", "starting_structure": "a calculated one from the Alexandria database"}, "ground_state": {"method": "r²SCAN", "program": "dft", "energy_above_hull_meV_per_atom": 3, "magnetic_order": "none"}, "notes_on_the_results": {"notes": ["The free electrons' plasma energy is 2.45 eV (3.0 along a, 2.5 along b and 1.7 along c). The plasmon is given for light polarised along a, where the crystal conducts best. That polarisation's ε₁ first rises through zero at 2.35 eV, but with an ε₂ of 9.0 that is too damped to count as a plasmon. The lowest zero that is sharp, or has little loss, is the plasmon at 16.89 eV.", "For light polarised along a, the ε₂ of the transitions between bands is already over 1 at 0.3 eV, the lowest energy that is looked at, so no onset is given. A clear window, in which it stays under 1 just above the plasmon, is looked for only where the plasmon lies under 5 eV.", "At 633 nm, by axis, ε is −2.3 + 13i along a, 3.0 + 16i along b and 3.4 + 20i along c. Depending on the polarisation, it reflects 51% along a, 47% along b and 51% along c, a contrast of 4 points.", "The absorption of a small sphere of it in water has no strong, clear peak between 0.5 and 5 eV, but rises to 50 μm² per μm³ by 5 eV. The sphere's plasmon needs ε₁ near −3.5 and a small ε₂.", "From 6.06 eV to 7.63 eV, ε₁ is negative for one polarisation and positive for another, and that is the widest of several such stretches. But to count as hyperbolic it has to be larger in size than ε₂ in both, and no such range is 0.05 eV wide. Within that stretch it comes nearest at 6.61 eV, where ε is −0.90 + 4.7i along a, −0.84 + 4.6i along b and 0.80 + 4.2i along c."]}, "run_times": {"this_property": ["r²SCAN single point with independent-particle optics (14 atoms, 240 k-points, 119 empty bands, k·p interpolation between the k-points): 53 min on 4 vCPUs (AMD EPYC)."]}}